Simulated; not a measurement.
{"formula": "BaPd2As2", "space_group": "P4/nmm", "property": "optical response and colour of a metal", "method": {"name": "r²SCAN", "program": "dft", "known_error": "In our tests on 21 metals, its reflectance near 633 nm missed the measured one by 4 percentage points in the median, but by 19 to 28 in copper, TiN and AuAl₂, and in an earlier test by 38 in VN."}, "notes": ["The spectrum is that of independent particles, without local fields or spin–orbit coupling. The free electrons' damping isn't calculated, but taken as 0.1 eV. The transitions between bands are smeared by 0.1 eV, and their lifetimes, which would smooth peaks and dips, are left out.", "A reflectance is a flat surface's at normal incidence, and the colour is that of its mirror reflection in daylight. They and ε are means over polarisations. The film is free-standing and has that mean ε, and the sunlight is AM1.5G. The sphere is far smaller than the wavelength, and a value for a range is a mean over photon energy. The dip is the lowest clear local minimum from 390 to 750 nm, and its place is only rough.", "The lowest plasmon is taken as the first energy at which ε₁ rises through zero with an ε₂ under 2, or under 5 if that zero is sharp. The strongest peak of energy loss can lie far higher. Over 8 eV ε₁ often grazes zero, so the plasmon can be many eV wide, and another zero could have counted. Its energy hasn't been tested against measurement."], "caution": "The crystal's structure or ground state is in some doubt; see the notes after the results.", "values": {"unscreened_plasma_energy_of_free_electrons_eV": 4.12, "least_unscreened_plasma_energy_over_polarisations_eV": 1.37, "polarisation_of_plasmon_and_onset": "across c", "lowest_plasmon_eV": 12.62, "interband_onset_eV": null, "reflectance_percent": {"450 nm": 22, "550 nm": 47, "633 nm": 56, "650 nm": 59}, "permittivity_at_633_nm": {"ε1": -5.1, "ε2": 7.4}, "dip_in_reflectance": {"wavelength_nm": 460, "reflectance_percent": 22}, "interband_ε2": {"0.5 eV": 48, "0.75 eV": 37, "1 eV": 31, "1.25 eV": 23, "1.5 eV": 13, "2 eV": 7.1, "3 eV": 5.4, "5 eV": 7.2}, "plasmonic_quality_−ε1/ε2_at_633_nm": 0.69, "colour_CIELAB": {"L*": 73, "a*": 4, "b*": 30, "C*": 30}, "sunlight_absorbed_by_an_opaque_piece_percent": 42, "daylight_through_a_10_nm_film_percent": 56, "width_of_hyperbolic_range_eV": 0.0, "absorption_of_a_small_sphere_in_water_um2_per_um3": {"400 to 700 nm": 29, "700 to 1350 nm": 6.6}, "mean_interband_ε2_from_800_to_2500_nm": 29}, "structure": {"origin_choice": 2, "cell": {"a": 4.559, "c": 10.174}, "sites": [["Ba", "2c", 0.25, 0.25, 0.2516], ["Pd", "2a", 0.75, 0.25, 0], ["Pd", "2c", 0.25, 0.25, 0.6144], ["As", "2b", 0.75, 0.25, 0.5], ["As", "2c", 0.25, 0.25, 0.8753]], "relaxed_in": "r²SCAN", "starting_structure": "a calculated one from the Open Quantum Materials Database"}, "ground_state": {"method": "r²SCAN", "program": "dft", "energy_above_hull_meV_per_atom": 16, "magnetic_order": "none"}, "notes_on_the_results": {"notes": ["The free electrons' plasma energy is 4.12 eV (4.9 across c and 1.4 along c). The plasmon is given for light polarised across c, where the crystal conducts best. That polarisation's ε₁ first rises through zero at 2.44 eV, but with an ε₂ of 4.8 that is too damped to count as a plasmon. With such a loss a zero counts only if its width is under a fifth of its energy, and this one's width is 0.80 eV. The lowest zero that is sharp, or has little loss, is the plasmon at 12.62 eV. By axis, the lowest plasmons are: none under 8 eV (a zero at 2.44 eV is too damped) across c and 2.50 eV along c.", "Up to 8 eV, the mean ε₂ of the transitions between bands has local peaks of 8.3 at 3.4 eV and 6.9 at 7.4 eV. For light polarised across c, the ε₂ of the transitions between bands is already over 1 at 0.3 eV, the lowest energy that is looked at, so no onset is given. A clear window, in which it stays under 1 just above the plasmon, is looked for only where the plasmon lies under 5 eV.", "Between 0.5 and 5 eV, a small sphere of it in water absorbs with its most prominent peak at 2.33 eV, where its cross-section for each volume is 49 μm² per μm³ and ε is −2.6 + 4.1i for the polarisation that absorbs most. The sphere's plasmon needs ε₁ near −3.5 and a small ε₂.", "From 0.3 eV, the lowest energy that is looked at, to 0.78 eV, ε₁ is negative for one polarisation and positive for another, and that is the widest of several such stretches. But to count as hyperbolic it has to be larger in size than ε₂ in both, and no such range is 0.05 eV wide. Within that stretch it comes nearest at 0.30 eV, where ε is −255 + 170i across c and 50 + 108i along c.", "The remaining notes are on the crystal's structure and ground state.", "The crystal lies 16 meV per atom above another structure of this formula, one from the Materials Project in space group I4/mmm."]}, "run_times": {"this_property": ["r²SCAN single point with independent-particle optics (10 atoms, 294 k-points, 147-point k-mesh for the optics, 169 bands, k·p interpolation between the k-points): 1.8 min on 4 vCPUs (Intel Xeon)."]}}